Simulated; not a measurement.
{"material": "amorphous W₅₀Mo₃₁Si₁₉", "nominal_atomic_percent": {"Mo": 31.0, "Si": 19.0, "W": 50.0}, "how_its_cells_were_made": "The learned potential PET-MAD-S 1.6 cooled 6 melts of about 100 atoms (starting temperature 2900 to 3300 K) at 32 to 37 K/ps, with its pressure corrected to DFT's, to 45% of their starting temperature, and then to 300 K in a few ps. VASP, in r²SCAN at one k-point, without spin, then relaxed each glass's atoms and volume at 0 K. So fast a quench leaves more disorder than a real glass has, and the composition may really crystallise or unmix.", "cell": "Number 1 of 4. One cell's values scatter about the glass's.", "atoms_in_the_cell": {"Mo": 31, "Si": 19, "W": 50}, "structure": {"method": "A learned potential's quench, relaxed in r²SCAN by VASP.", "cubic_cell_side_angstrom": 11.58, "positions_angstrom": {"Mo": [[2.94, 0.77, 9.59], [9.16, 1.08, 1.14], [8.14, 4.22, 9.53], [3.55, 4.38, 6.25], [2.05, 6.76, 5.77], [6.24, 4.82, 6.94], [1.8, 5.41, 8.27], [2.7, 2.18, 4.97], [10.69, 1.32, 8.64], [11.0, 2.53, 5.61], [4.48, 11.42, 1.59], [4.71, 9.15, 3.24], [3.71, 9.67, 8.65], [5.22, 7.67, 10.13], [6.29, 3.89, 2.32], [2.47, 11.16, 3.6], [5.81, 2.86, 5.03], [0.35, 5.8, 10.49], [9.98, 10.81, 10.64], [10.45, 3.54, 10.97], [8.6, 3.49, 4.72], [8.41, 3.59, 0.87], [6.28, 8.96, 0.91], [7.25, 0.65, 5.48], [6.63, 5.99, 0.1], [1.99, 2.01, 2.07], [8.48, 2.46, 7.32], [0.03, 11.38, 1.53], [4.71, 1.8, 7.05], [10.9, 6.32, 7.46], [10.53, 10.24, 8.03]], "Si": [[5.5, 11.01, 7.33], [1.73, 9.23, 5.03], [8.42, 7.54, 1.25], [1.2, 3.94, 0.69], [6.41, 2.62, 8.68], [8.86, 8.59, 7.42], [0.5, 1.15, 3.79], [4.09, 7.44, 0.84], [8.88, 4.86, 6.98], [1.19, 11.31, 8.27], [9.58, 0.51, 6.4], [6.14, 9.96, 9.76], [7.57, 11.02, 11.51], [5.74, 5.39, 9.3], [2.3, 0.05, 0.47], [1.01, 4.37, 6.08], [7.52, 1.87, 3.14], [4.28, 4.57, 3.92], [6.76, 5.19, 4.5]], "W": [[0.99, 10.14, 10.46], [5.26, 6.94, 5.32], [0.33, 11.39, 5.9], [11.1, 8.24, 5.83], [2.94, 11.36, 6.54], [2.13, 9.13, 1.64], [1.48, 4.54, 3.44], [11.15, 8.31, 0.62], [2.2, 7.82, 10.31], [11.45, 9.93, 3.51], [1.4, 3.27, 9.78], [8.3, 1.57, 10.13], [9.87, 7.73, 3.36], [3.79, 4.67, 1.5], [3.99, 3.51, 8.84], [9.17, 9.93, 1.8], [10.86, 5.57, 1.66], [1.74, 2.26, 7.4], [6.25, 8.32, 7.78], [4.86, 0.03, 4.68], [1.75, 6.43, 1.13], [0.24, 1.35, 11.16], [8.54, 5.51, 2.79], [3.27, 6.91, 3.38], [1.5, 8.72, 7.67], [4.43, 2.02, 2.93], [9.65, 0.62, 3.75], [5.87, 3.52, 11.03], [10.86, 3.86, 8.2], [5.52, 0.73, 10.04], [8.07, 6.64, 8.82], [7.38, 8.32, 3.46], [10.75, 8.01, 9.46], [6.62, 9.57, 5.52], [6.36, 1.47, 0.89], [3.84, 9.81, 11.2], [3.42, 2.45, 11.49], [3.4, 5.43, 10.63], [6.98, 11.01, 2.86], [8.23, 8.67, 10.56], [10.7, 5.4, 4.7], [9.36, 6.03, 11.09], [8.32, 6.87, 5.65], [0.73, 7.32, 3.41], [3.93, 6.8, 7.9], [8.0, 11.02, 8.16], [9.14, 9.93, 5.06], [4.0, 9.06, 5.95], [5.78, 6.53, 2.52], [10.87, 2.9, 2.41]]}}, "density": {"method": "The volume that VASP's r²SCAN gave after the learned potential's quench.", "known_error": "Against 31 measured amorphous metals it was 3% high on average, and its root-mean-square error in a change was 9%.", "g_per_cm3": 13.6}, "resistivity": {"method": "Calculated by the Kubo–Greenwood formula, in r²SCAN without spin, by our plane-wave PAW DFT code, at 500 eV on a shifted 3×3×3 mesh. The formula's delta function is broadened to a half-width of 0.1 eV at 1/e of its height. The conductivity is averaged over the axes. The structure is VASP's relaxed one, with no thermal motion, so the temperature enters only by the Fermi function. Spin–orbit coupling, localisation beyond the cell, and a real sample's impurities, voids and surfaces are left out.", "known_error": "It narrowly missed our bar on 93 measured amorphous metals with under 40% of Mn, Fe and Co. It was about 10% low on average, and the root-mean-square error of the logarithm was 26% (32% among films), against 53% for one constant. By a split made afterwards, the 71 that are based on transition metals give 21% against 28%, with 83% of clearly different pairs in the right order, where our bar is 85%. All ten that measure over 300 µΩ cm came out at 0.4 to 0.7 of that. Only one of the 93 held nitrogen, and none was a boride or phosphide of an early transition metal.", "at_300_k_microohm_cm": 145.0, "at_other_broadenings_microohm_cm": {"0.05 eV": 147.0, "0.2 eV": 146.0, "0.4 eV": 143.0}, "notes_on_the_results": {"cautions": ["Among the checked alloys that were calculated at 100 to 200 µΩ cm, one constant did as well as this method (22%), so a small difference from another such alloy may not be real."]}}, "density_of_states": {"method": "Our sums over the same levels, in r²SCAN without spin, by our plane-wave PAW DFT code, each broadened by exp(−x²/s²) with s = 0.15 eV, and counting both spins.", "known_error": "It wasn't checked against measurements. A measured Sommerfeld coefficient is larger than the bare one, by the electrons' coupling to vibrations and spins.", "at_the_fermi_level_per_ev_and_atom": 0.64}, "run_times": ["r²SCAN ground state and Kubo–Greenwood sums in our DFT code (100 atoms): 238 s on 16 vCPUs (AMD EPYC)."]}